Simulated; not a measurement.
{"formula": "FeB", "space_group": "Pnma", "property": "relaxed structure and ground state", "method": {"name": "MS2", "program": "VASP 6.6.1", "in_general": "The crystal is relaxed with density functional theory in VASP, a plane-wave PAW code, using MS2, a meta-GGA functional, with spin. DFT starts from a learned potential's guess (PET-MAD or PET-OMat) where that lies near the starting structure, and from the starting structure too where the guess goes far. A few collinear magnetic orders are tried wherever a moment survives, and the relaxation keeps the starting symmetry unless such an order lowers it. All this is at 0 K, for perfectly ordered crystals, without zero-point energy, spin–orbit coupling, a Hubbard U or long-range dispersion forces. VASP gives the energies, forces and stresses, and our own optimiser moves the atoms and the cell, with the stress corrected for the finite cutoff. In our tests, runs on one structure settled in states up to 0.17 eV per atom apart, and volumes were up to 8% too small.", "caveats": ["In our tests on magnetic metals, MS2's runs in VASP on one structure settled in states up to 0.17 eV per atom apart."]}, "values": {"volume_Å3_per_atom": 7.92, "density_g_per_cm3": 6.99, "formation_energy_eV_per_atom": -0.255, "band_gap_eV": 0.0, "magnetic_order": "antiferromagnetic", "net_spin_moment_μB_per_formula_unit": 0.0, "largest_atomic_spin_moment_μB": 1.3}, "structure": {"cell": {"a": 5.413, "b": 2.943, "c": 3.978}, "sites": [["Fe", "4c", 0.1782, 0.25, 0.1218], ["B", "4c", 0.0424, 0.25, 0.618]], "relaxed_in": "MS2", "starting_structure": "a measured one from the Crystallography Open Database", "before_relaxation": {"space_group": "Pnma", "cell": {"a": 5.502, "b": 2.948, "c": 4.06}, "sites": [["Fe", "4c", 0.1771, 0.25, 0.1199], ["B", "4c", 0.0363, 0.25, 0.6141]]}}, "measured": ["Measured at 300 K: a = 5.502 Å, b = 2.948 Å and c = 4.060 Å (Bocarsly et al., Chemistry of Materials, 2019; COD 4003012). The relaxed volume is 3.8% smaller. In the measured cell, the relaxed fractional coordinates put every atom within 0.04 Å of its measured place."], "notes_on_the_results": {"notes": ["Relaxed FeB: space group Pnma, 8 atoms in the primitive cell, 7.92 Å³ per atom, 6.99 g/cm³", "Neighbours: Fe has 7 B at 2.11 to 2.19 Å and 10 Fe at 2.59 to 2.94 Å. B has 2 B at 1.80 Å (109° apart) and 7 Fe at 2.11 to 2.19 Å.", "Formation energy: −0.255 eV per atom, from ferromagnetic bcc Fe (space group Im-3m) and α-rhombohedral B (space group R-3m).", "Magnetism: antiferromagnetic, with no net moment. Spins are opposed in all of the Fe–Fe pairs at 2.59 Å and in all at 2.61 Å. The spins form alternating (010) layers, 1.5 Å apart. The moments within atomic spheres, whose radii are about 0.4 of each atom's shortest bond and so grow with it, are Fe ±1.30 μB.", "This is the lowest state found from 19 collinear starts. On the structure relaxed from parallel spins, rougher runs with fewer k-points give the states these energies in meV per Fe, by the share of Fe–Fe pairs that are opposed: this order (all at 2.59 Å and none at 2.90 Å), −29; 1/3 at 2.59 Å and 1/4 at 2.90 Å, −2.9; parallel, 0; half at 2.59 Å and 1/4 at 2.90 Å, +9.7. With each relaxed and with the full k-points, this state lies 43 meV per Fe below parallel spins. The list leaves out further states, from +10.3 up.", "Band gap (MS2): none, so it is a metal. Its electrons could fill whole bands, but these overlap the next by at least 0.83 eV. The density of states at the Fermi level, averaged over about 0.1 eV, is 0.27 per eV per atom."]}, "run_times": {"this_calculation": ["VASP, MS2 single point, 15 runs (8 atoms, light settings): from 2.5 min (360 k-points) to 16 min (360 k-points, spin-polarised) on 4 vCPUs (AMD EPYC), summing to 2.2 h.", "VASP, MS2 single point, 12 runs (spin-polarised): from 5.9 min (8 atoms, 700 k-points) to 3.4 h (16 atoms, 180 k-points, light settings) on 16 vCPUs, summing to 11 h.", "The learned potential PET-OMat, finite-difference Hessian to precondition DFT's relaxation, 8 runs: from 8 s to 12 s (both of those: 8 atoms) on 4 vCPUs (AMD EPYC), summing to 77 s.", "VASP, MS2 relaxation, 8 runs (spin-polarised): from 14 min (8 atoms, 320 k-points, 4 steps) to 60 min (8 atoms, 700 k-points, 10 steps) on 16 vCPUs (AMD EPYC), summing to 4.5 h.", "VASP, MS2 single point with band energies (8 atoms, 700 k-points, bands at 310 k-points, spin-polarised): 17 min on 16 vCPUs (AMD EPYC).", "Together these used 266 vCPU-hours."]}}